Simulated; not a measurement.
{"formula": "LaIrAs", "space_group": "P6_3/mmc", "property": "Bader charges", "method": {"name": "r²SCAN, with Bader's analysis of the density", "program": "our DFT code", "known_error": "In our tests on over 100 crystals, our DFT code's and VASP's mean charges of an element differed by 0.01 e in the median, and by about 0.3 e at most, in perchlorates, where our DFT code's match a calculation with all the electrons."}, "notes": ["A Bader charge is not an oxidation state: in a salt it's usually smaller, and in an alloy it also counts how the atoms share the space.", "Our own script averages the atoms' charges, and gives any maximum of the density on a bond between two like atoms of a non-metal or metalloid to those atoms.", "Electrons between the atoms, as in an electride, count as an atom's unless the density has a maximum there.", "The values leave out spin–orbit coupling."], "caution": "The crystal's structure or ground state is in some doubt; see the notes after the results.", "structure": {"cell": {"a": 4.258, "c": 8.483}, "sites": [["La", "2a", 0, 0, 0], ["Ir", "2c", "1/3", "2/3", 0.25], ["As", "2d", "1/3", "2/3", 0.75]], "relaxed_in": "r²SCAN", "starting_structure": "a calculated one from the Alexandria database"}, "values": {"mean_charges_e": {"La": 1.64, "Ir": -1.07, "As": -0.58}, "mean_basin_volumes_Å3": {"La": 20.9, "Ir": 24.8, "As": 20.9}}, "ground_state": {"method": "r²SCAN", "program": "our DFT code", "energy_above_hull_meV_per_atom": 92, "magnetic_order": "none"}, "notes_on_the_results": {"notes": ["The remaining notes are on the crystal's structure and ground state.", "Another structure of this formula, one from the Materials Project in space group I4_1md, lies 36 meV per atom below the crystal."]}, "run_times": {"this_property": ["Our DFT code, r²SCAN single point with Bader charges (6 atoms, 864 k-points): 17 s on 4 vCPUs (Intel Xeon)."]}}